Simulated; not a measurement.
{"formula": "C9H8AgN5O3S2", "space_group": "P2_1", "property": "band gap", "method": {"name": "HSE06, without phonons or spin–orbit coupling, but for the values that name the coupling", "program": "dft", "known_error": "In our tests on 80 compounds of Cu or Ag, HSE06 missed the measured gap by 0.35 eV on average, and was usually too narrow."}, "notes": ["HSE06's band edges were sought on its k-mesh, at points where the ground state's bands lie at or near their edges, and where its own levels pointed to a narrower gap. So a place that symmetry doesn't fix is usually taken from those bands, and is only rough.", "Coordinates of k are in the reciprocal axes of the conventional cell."], "structure": {"cell": {"a": 7.182, "b": 8.708, "c": 9.999, "beta": 106.31}, "sites": [["Ag", "2a", 0.1482, 0.0006, 0.0346], ["C", "2a", 0.0482, 0.2157, 0.7665], ["C", "2a", 0.0936, 0.4814, 0.2893], ["C", "2a", 0.1073, 0.6704, 0.4605], ["C", "2a", 0.1572, 0.524, 0.428], ["C", "2a", 0.2149, 0.5013, 0.8098], ["C", "2a", 0.3276, 0.6655, 0.0503], ["C", "2a", 0.4345, 0.772, 0.2657], ["C", "2a", 0.4544, 0.0295, 0.7851], ["C", "2a", 0.4527, 0.1431, 0.6875], ["O", "2a", 0.2268, 0.1047, 0.3449], ["O", "2a", 0.3918, 0.1523, 0.1968], ["O", "2a", 0.4709, 0.2634, 0.3992], ["N", "2a", -0.0062, 0.2668, 0.6365], ["N", "2a", 0.0118, 0.075, 0.8091], ["N", "2a", 0.3248, 0.7855, 0.1336], ["N", "2a", 0.3636, 0.1735, 0.3151], ["N", "2a", 0.4356, 0.5402, 0.0832], ["H", "2a", 0.1247, 0.3693, 0.2544], ["H", "2a", 0.1507, 0.7138, 0.5665], ["H", "2a", 0.1113, 0.4929, 0.7067], ["H", "2a", 0.2412, 0.4453, 0.5052], ["H", "2a", 0.3638, 0.5117, 0.8048], ["H", "2a", 0.3696, 0.9251, 0.7583], ["H", "2a", 0.3684, 0.1322, 0.5797], ["H", "2a", 0.4267, 0.8664, 0.3349], ["S", "2a", 0.1545, 0.6738, 0.8869], ["S", "2a", 0.1882, 0.3287, 0.9037]], "relaxed_in": "r²SCAN+rVV10", "starting_structure": "a measured one from the Crystallography Open Database"}, "values": {"band_gap_eV": 3.92, "gap_type": "indirect", "valence_top_at": "zone-boundary point k = (0, 0, 0.5)", "conduction_bottom_at": "near k = (0.33, 0, −0.33)", "least_direct_gap_eV": 3.96, "least_direct_gap_at": "Γ", "band_gap_with_spin_orbit_eV": 3.9}, "ground_state": {"method": "r²SCAN+rVV10", "program": "dft", "energy_above_hull_meV_per_atom": 398, "band_gap_eV": 2.82, "magnetic_order": "none"}, "notes_on_the_results": {"notes": ["The gap with spin–orbit coupling is HSE06's, less the 0.02 eV that the coupling takes from the gap in r²SCAN on this structure.", "The remaining notes are on the crystal's structure and ground state.", "Its volume ends 6% smaller than in the measured structure from which it began. The calculation leaves out thermal and zero-point expansion."]}, "run_times": {"this_property": ["HSE06 single point with band energies (56 atoms, 20 k-points, bands at 7 k-points): 50 s on 32 vCPUs (AMD EPYC).", "r²SCAN single point, 2 runs (56 atoms): 12 s (20 k-points) and 16 s (72 k-points) on 16 vCPUs (AMD EPYC).", "r²SCAN single point with band energies, 3 runs (56 atoms, 20 k-points): from 21 s (bands at 10 k-points) to 50 s (bands at 70 k-points) on 16 vCPUs (AMD EPYC), summing to 1.7 min.", "r²SCAN+SOC single point with band energies (56 atoms, 20 k-points, with a search for the band edges over many further k-points): 3.7 min on 16 vCPUs (AMD EPYC).", "Together these used 2.0 vCPU-hours.", "Of these, the runs added for a study of the band edges with spin–orbit coupling (methods run: r²SCAN, r²SCAN+SOC) used 94 vCPU-minutes.", "A calculation may also rest on runs that weren't added for it."]}}